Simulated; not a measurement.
{"formula": "CuMgPdF6", "space_group": "P4_2nm", "property": "refractive index and optical absorption", "method": {"name": "r²SCAN by independent particles, moved to HSE06's gap, without excitons, local fields, phonons or spin–orbit coupling", "program": "dft", "known_error": "We have no test on magnets, and in our tests on 54 other crystals with direct gaps over 1.2 eV, it missed the refractive index measured below the gap by 3% on average."}, "notes": ["The onsets share the error of HSE06's gap. In our tests on 44 magnetic insulators of 3d metals, HSE06 missed the measured gap, mostly an edge of absorption, by 0.7 eV on average, and was usually too wide.", "Coordinates of k are in the reciprocal axes of the conventional cell.", "The remaining notes are on the crystal's structure and ground state.", "r²SCAN can choose the wrong magnetic order, or give one to a crystal that really has none."], "caution": "Some of these results are doubtful; see the notes after them.", "values": {"refractive_index_at_long_wavelengths": 1.58, "electronic_permittivity": 2.51, "refractive_index_at_589_nm": 1.61, "birefringence_at_long_wavelengths": 0.004, "birefringence_at_589_nm": 0.001, "abbe_number": 27, "onset_of_direct_absorption_at_1_per_μm_eV": 3.59, "onset_above_band_gap_eV": 0.17, "onset_of_direct_absorption_at_10_per_μm_eV": 4.19, "direct_absorption_at_589_nm_per_μm": 0, "efficiency_of_an_ideal_solar_cell_0.5_μm_thick_by_direct_absorption_percent": 0.7}, "structure": {"cell": {"a": 4.722, "c": 9.682}, "sites": [["Cu", "2a", 0, 0, 0], ["Mg", "2a", 0, 0, 0.3354], ["Pd", "2a", 0, 0, 0.6689], ["F", "4c", 0.1841, 0.1841, 0.174], ["F", "4c", 0.2108, 0.2108, 0.4919], ["F", "4c", 0.2071, 0.2071, 0.8419]], "relaxed_in": "r²SCAN", "starting_structure": "a calculated one from the Alexandria database"}, "ground_state": {"method": "r²SCAN", "program": "dft", "energy_above_hull_meV_per_atom": 39, "magnetic_order": "antiferromagnetic", "kind_of_order_is_decided_in_this_method": false}, "notes_on_the_results": {"notes": ["Every transition is moved up by 2.69 eV, which makes the least direct gap 3.59 eV, as in HSE06. The band gap in HSE06 is 3.42 eV, and without phonons nothing is absorbed between the two.", "The transition across r²SCAN's least direct gap, at a point near k = (0.31, 0.31, 0.08), is forbidden or nearly so: its Kane energy 2|p|²/m is under 0.01 eV. No transition at that point up to 3.0 eV higher has a mean Kane energy of 1 eV.", "The polarisations' onsets lie close together: their spread, from where one reaches 1 per μm to where all do, is 0.02 eV.", "Up to 11 eV, the mean ε₂, smoothed by 0.1 eV, has peaks of 0.43 at 3.7 eV, 1.2 at 4.3 eV, 0.84 at 6.7 eV and 2.7 at 8.6 eV.", "The shift exceeds the gap that it corrects, so the strength of the absorption near the edge is uncertain. Where that absorption is strong, the index is uncertain too, even at long wavelengths. In a magnet one shift for all transitions is crude, and those within an ion's own shell, which colour many such crystals, are missing.", "The remaining notes are on the crystal's structure and ground state.", "The magnetic order is undecided, since the lowest states are too close to rank with confidence.", "Without a U, the gap in r²SCAN of a compound with moments on an open d shell can be several times too narrow."]}, "run_times": {"this_property": ["HSE06 single point with band energies (18 atoms, 75 k-points, bands at 6 k-points, spin-polarised): 79 s on 16 vCPUs (AMD EPYC).", "r²SCAN single point with independent-particle optics (18 atoms, 192 k-points, 48-point k-mesh for the optics, 149 bands, k·p interpolation between the k-points, spin-polarised): 49 s on 16 vCPUs (AMD EPYC).", "r²SCAN single point with independent-particle optics (18 atoms, 192 k-points, 1 k-point for the optics, 33 empty bands, spin-polarised): 55 s on 16 vCPUs (AMD EPYC).", "Together these used 49 vCPU-minutes."]}}